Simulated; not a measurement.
{"formula": "Ba2Pt", "space_group": "R-3m", "property": "optical response and colour of a metal", "method": {"name": "r²SCAN+rVV10", "program": "dft", "known_error": "In our tests on 21 metals, its reflectance near 633 nm missed the measured one by 4 percentage points in the median, but by 19 to 28 in copper, TiN and AuAl₂, and in an earlier test by 38 in VN."}, "notes": ["The spectrum is that of independent particles, without local fields or spin–orbit coupling. The free electrons' damping isn't calculated, but taken as 0.1 eV. The transitions between bands are smeared by 0.1 eV, and their lifetimes, which would smooth peaks and dips, are left out.", "A reflectance is a flat surface's at normal incidence, and the colour is that of its mirror reflection in daylight. They and ε are means over polarisations. The film is free-standing and has that mean ε, and the sunlight is AM1.5G. The sphere is far smaller than the wavelength, and a value for a range is a mean over photon energy. The dip is the lowest clear local minimum from 390 to 750 nm, and its place is only rough.", "Local fields would change ε most for light polarised perpendicular to its layers.", "The lowest plasmon is taken as the first energy at which ε₁ rises through zero with an ε₂ under 2, or under 5 if that zero is sharp. The strongest peak of energy loss can lie far higher."], "caution": "The crystal's structure or ground state is in some doubt; see the notes after the results.", "structure": {"cell": {"a": 4.553, "c": 22.26}, "sites": [["Ba", "6c", 0, 0, 0.2582], ["Pt", "3a", 0, 0, 0]], "relaxed_in": "r²SCAN+rVV10", "starting_structure": "a calculated one from the Materials Cloud three-dimensional crystals database, as copied in the data set Massive Atomic Diversity"}, "values": {"unscreened_plasma_energy_of_free_electrons_eV": 2.62, "polarisation_of_plasmon_and_onset": "none, as they are those of the mean ε", "lowest_plasmon_eV": 6.58, "interband_onset_eV": null, "reflectance_percent": {"450 nm": 19, "550 nm": 38, "633 nm": 40, "650 nm": 43}, "permittivity_at_633_nm": {"ε1": -1.4, "ε2": 6.5}, "dip_in_reflectance": {"wavelength_nm": 430, "reflectance_percent": 14}, "interband_ε2": {"0.5 eV": 34, "0.75 eV": 21, "1 eV": 16, "1.25 eV": 13, "1.5 eV": 12, "2 eV": 6.2, "3 eV": 3.1, "5 eV": 4.0}, "plasmonic_quality_−ε1/ε2_at_633_nm": 0.21, "colour_CIELAB": {"L*": 68, "a*": -10, "b*": 23, "C*": 25}, "sunlight_absorbed_by_an_opaque_piece_percent": 56, "daylight_through_a_10_nm_film_percent": 54, "width_of_hyperbolic_range_eV": 0.0, "absorption_of_a_small_sphere_in_water_um2_per_um3": {"400 to 700 nm": 30, "700 to 1350 nm": 12}, "mean_interband_ε2_from_800_to_2500_nm": 18}, "ground_state": {"method": "r²SCAN+rVV10", "program": "dft", "energy_above_hull_meV_per_atom": 0, "magnetic_order": "none"}, "notes_on_the_results": {"notes": ["The free electrons' plasma energy is 2.62 eV (2.6 across c and 2.7 along c). The mean ε₁ first rises through zero at 2.12 eV, but with an ε₂ of 6.3 that is too damped to count as a plasmon. The lowest zero that is sharp, or has little loss, is the plasmon at 6.58 eV. By axis, the lowest plasmons are: 6.45 eV (a zero at 2.03 eV is too damped) across c and 2.64 eV along c.", "Up to 8 eV, the mean ε₂ of the transitions between bands has a local peak of 7.3 at 4.0 eV. It is already over 1 at 0.3 eV, the lowest energy that is looked at, so no onset is given. A clear window, in which it stays under 1 just above the plasmon, is looked for only where the plasmon lies under 5 eV.", "At 633 nm, depending on the polarisation, it reflects 39% across c and 44% along c, a contrast of 5 points.", "Between 0.5 and 5 eV, a small sphere of it in water absorbs with its most prominent peak at 4.91 eV, where its cross-section for each volume is 117 μm² per μm³ and ε is −2.6 + 2.6i for the polarisation that absorbs most. The sphere's plasmon needs ε₁ near −3.5 and a small ε₂.", "From 2.03 eV to 2.30 eV, ε₁ is negative for one polarisation and positive for another, and that is the widest of several such stretches. But to count as hyperbolic it has to be larger in size than ε₂ in both, and no such range is 0.05 eV wide. Within that stretch it comes nearest at 2.16 eV, where ε is 1.2 + 7.1i across c and −2.1 + 5.5i along c.", "The remaining notes are on the crystal's structure and ground state.", "Only estimates put some other structures of this formula higher, so one may still be lower. They rest partly on a stored DFT result in the DFT code's r²SCAN, shifted by a fit to the scale of the DFT code's r²SCAN+rVV10, and partly on a structure that a learned potential relaxed, and DFT didn't."]}, "run_times": {"this_property": ["r²SCAN+rVV10 single point with independent-particle optics (3 atoms, 500 k-points, 51 empty bands): 5.4 min on 4 vCPUs (AMD EPYC)."]}}